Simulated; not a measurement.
{"formula": "Ag(BF4)F", "space_group": "C2/c", "property": "Bader charges", "method": {"name": "r²SCAN, with Bader's analysis of the density", "program": "our DFT code", "known_error": "In our tests on over 100 crystals, our DFT code's and VASP's mean charges of an element differed by 0.01 e in the median, and by about 0.3 e at most, in perchlorates, where our DFT code's match a calculation with all the electrons."}, "notes": ["Sites are numbered by element in the order of the structure's list, and are given only where an element's atoms differ by 0.05 e or more.", "A Bader charge is not an oxidation state: in a salt it's usually smaller, and in an alloy it also counts how the atoms share the space.", "Our own script averages the atoms' charges, and gives any maximum of the density on a bond between two like atoms of a non-metal or metalloid to those atoms.", "The remaining notes are on the crystal's structure and ground state.", "r²SCAN can choose the wrong magnetic order, or give one to a crystal that really has none."], "caution": "The crystal's structure or ground state is in some doubt; see the notes after the results.", "structure": {"cell": {"a": 7.702, "b": 7.239, "c": 7.702, "beta": 118.8}, "sites": [["Ag", "4c", 0.25, 0.25, 0], ["B", "4e", 0, 0.1799, 0.25], ["F", "4e", 0, 0.6832, 0.25], ["F", "8f", 0.0992, 0.298, 0.1794], ["F", "8f", 0.1361, 0.0719, 0.4045]], "relaxed_in": "r²SCAN", "starting_structure": "a calculated one from the Alexandria database"}, "values": {"mean_charges_e": {"Ag": 1.36, "B": 2.52, "F": -0.78}, "charges_of_unlike_sites_e": {"F1": -0.59, "F2": -0.8, "F3": -0.85}, "mean_basin_volumes_Å3": {"Ag": 15.9, "B": 1.0, "F": 15.4}}, "ground_state": {"method": "r²SCAN", "program": "our DFT code", "energy_above_hull_meV_per_atom": 9, "magnetic_order": "antiferromagnetic"}, "notes_on_the_results": {"notes": ["The remaining notes are on the crystal's structure and ground state.", "The crystal lies 9 meV per atom above another structure of this formula, a measured one (COD 1509211) in space group P4/n.", "Without a U, the gap in r²SCAN of a compound with moments on an open d shell can be several times too narrow."]}, "run_times": {"this_property": ["Our DFT code, r²SCAN single point with Bader charges (14 atoms, 243 k-points, spin-polarised): 64 s on 16 vCPUs (AMD EPYC)."]}}